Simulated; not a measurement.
{"formula": "Sr2Mg3Zn6", "space_group": "Cmmm", "property": "electric field gradients and quadrupole couplings", "method": {"name": "r²SCAN", "program": "dft", "known_error": "In our tests on 74 crystals, 83 quadrupole couplings of various elements lay typically 10% from the measured ones, and within 25% four times in five, though small ones can be far off."}, "notes": ["The gradients are for atoms at rest. Vzz is the tensor's principal value of largest size. A coupling is the size of eQVzz/h, for the isotope's tabulated quadrupole moment Q (Stone, IAEA, INDC(NDS)-0833, 2021). A site's number counts its element's sites in the structure's order."], "caution": "Some of these results are doubtful; see the notes after them.", "structure": {"cell": {"a": 9.782, "b": 11.861, "c": 4.467}, "sites": [["Sr", "4i", 0, 0.2113, 0], ["Mg", "2c", 0.5, 0, 0.5], ["Mg", "4g", 0.2925, 0, 0], ["Zn", "4h", 0.1212, 0, 0.5], ["Zn", "8q", 0.2123, 0.3461, 0.5]], "relaxed_in": "r²SCAN", "starting_structure": "a calculated one from the Alexandria database"}, "values": {"sites": {"Sr": {"Vzz_1e21_V_per_m2": -0.76, "asymmetry": 0.48, "isotope": "87Sr", "quadrupole_coupling_size_MHz": 5.6, "highest_NQR_line_MHz": 0.916}, "Mg1": {"Vzz_1e21_V_per_m2": 0.94, "asymmetry": 0.69, "isotope": "25Mg", "quadrupole_coupling_size_MHz": 4.54, "highest_NQR_line_MHz": 1.26}, "Mg2": {"Vzz_1e21_V_per_m2": -1.3, "asymmetry": 0.28, "isotope": "25Mg", "quadrupole_coupling_size_MHz": 6.28, "highest_NQR_line_MHz": 1.86}, "Zn1": {"Vzz_1e21_V_per_m2": -1.92, "asymmetry": 0.84, "Vzz_axis": "along a (towards a neighbouring Zn)", "isotope": "67Zn", "quadrupole_coupling_size_MHz": 5.66, "highest_NQR_line_MHz": 1.54}, "Zn2": {"Vzz_1e21_V_per_m2": -2.91, "asymmetry": 0.67, "Vzz_axis": "towards a neighbouring Zn", "isotope": "67Zn", "quadrupole_coupling_size_MHz": 8.58, "highest_NQR_line_MHz": 2.4}}}, "ground_state": {"method": "r²SCAN", "program": "dft", "energy_above_hull_meV_per_atom": 75, "magnetic_order": "none"}, "notes_on_the_results": {"notes": ["At Sr, Mg1 and Mg2, a coarser mesh of k-points may change the gradient by up to a quarter, or by 0.04 × 10²¹ V/m² where it is small.", "Where the asymmetry is near 1, Vzz's sign and axis say little."]}, "run_times": {"this_property": ["r²SCAN single point with electric field gradients (11 atoms, 686 k-points): 13 s on 16 vCPUs (AMD EPYC).", "r²SCAN single point with electric field gradients (11 atoms, 350 k-points): 29 s on 4 vCPUs (Intel Xeon).", "Together these used 5.4 vCPU-minutes."]}}